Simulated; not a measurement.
{"formula": "Rb2HgSe2", "space_group": "Ibam", "property": "electric field gradients and quadrupole couplings", "method": {"name": "r²SCAN+rVV10", "program": "dft", "known_error": "These runs use's own PAW data, which differ from the ground state's."}, "notes": ["The gradients are for atoms at rest. Vzz is the tensor's principal value of largest size. A coupling is the size of eQVzz/h, for the isotope's tabulated quadrupole moment Q (Stone, IAEA, INDC(NDS)-0833, 2021).", "Spin–orbit coupling is left out, which can move the gradients at and beside Hg. In our tests it moved some heavy elements' by next to nothing, and Bi's in Bi₂Se₃ by over half.", "We haven't compared a gradient at Hg with measurement, so the known error doesn't cover it.", "The remaining notes are on the crystal's structure and ground state.", "The gap in r²SCAN+rVV10 is typically 20 to 30% too narrow, by our tests."], "caution": "Some of these results are doubtful; see the notes after them.", "structure": {"cell": {"a": 7.201, "b": 13.849, "c": 6.979}, "sites": [["Rb", "8j", 0.1776, 0.3569, 0], ["Hg", "4a", 0, 0, 0.25], ["Se", "8j", 0.1995, 0.1083, 0]], "relaxed_in": "r²SCAN+rVV10", "starting_structure": "a calculated one from the Alexandria database"}, "values": {"sites": {"Rb": {"Vzz_1e21_V_per_m2": 2.84, "asymmetry": 0.84, "isotope": "87Rb", "quadrupole_coupling_size_MHz": 9.17, "highest_NQR_line_MHz": 5.1}, "Hg": {"Vzz_1e21_V_per_m2": -4.12, "asymmetry": 0.69, "Vzz_axis": "along c", "isotope": "201Hg", "quadrupole_coupling_size_MHz": 38.6, "highest_NQR_line_MHz": 20.7}, "Se": {"Vzz_1e21_V_per_m2": -22.0, "asymmetry": 0.02}}}, "ground_state": {"method": "r²SCAN+rVV10", "program": "dft", "energy_above_hull_meV_per_atom": 8, "magnetic_order": "none"}, "notes_on_the_results": {"notes": ["Where the asymmetry is near 1, Vzz's sign and axis say little.", "The remaining notes are on the crystal's structure and ground state.", "The crystal lies 8 meV per atom above another structure of this formula, one built by analogy with a form of Cs₂HgSe₂, in space group Pbam."]}, "run_times": {"this_property": ["r²SCAN+rVV10 single point with electric field gradients (10 atoms, 135 k-points): 33 s on 4 vCPUs (Intel Xeon)."]}}